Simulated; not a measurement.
{"material": "amorphous Ti₀.₆Nd₀.₄O₁.₈ on InGaP₂", "family": "amorphous insulators on silicon, germanium and other cubic channels", "design": {"channel": "InGaP2", "host": "Ti", "guest": "Nd", "share": 0.4, "nitrogen": 0}, "what": "one periodic stack of amorphous Ti₀.₆Nd₀.₄O₁.₈ and InGaP₂(001), with two interfaces", "formula": "Ga24In24Nd18Ti27O93P40", "method": "A stack is periodic, with two abrupt interfaces on InGaP₂(001), and has no native oxide, interlayer, hydrogen or fixed charge. Both of the channel's faces end in Ga and In. The insulator has just enough extra anions to take the electrons of the faces' cut bonds. The channel is an unstrained, ordered cell of eight atoms, and not a random alloy. The insulator was melted and quenched between the faces by the learned potential PET-MAD, with every mass set to 25 u, under restraints that keep the channel whole, its back bonds free of anions, the anions apart and the film unpolarised. Then r²SCAN relaxed it for up to about eight steps at one k-point, with the channel's inner planes held, and lined up the two sides by the potentials at their atoms. The insulator's edges are medians over 6 cells of the glass alone, which PET-MAD quenched and r²SCAN relaxed. They are from PBE0 with 1/ε∞ of exact exchange, in one snapshot of PET-MAD's zero-point and 300 K vibrations. The channel's edges are HSE06's at r²SCAN's lattice, with the valence edge raised as spin–orbit coupling raises r²SCAN's. The code is our DFT code, but for the channel's lattice and spin–orbit shift and the glass's ε∞, which are VASP's.", "check_against_measurements": {"summary": "This method failed its check, against internal photoemission from one group on 12 channels and photoemission from seven groups on silicon. Between channels, a change in the insulator's conduction edge over the channel's valence edge was 0.68 eV off (root mean square), where 0.5 was allowed and predicting no change gives 0.70. A change of insulator was 0.69 eV off for electrons, against 0.64, and 0.87 for holes, against 0.92. Without silica, both were about twice as far off as predicting no change. Against internal photoemission, the conduction edges of insulators other than silica lay 0.5 eV too low on silicon, on average, and 0.5 eV too high on germanium. Barriers for holes were 0.7 eV too high on average, and Al₂O₃'s and HfO₂'s on silicon 0.9 to 2.3 eV too high. Nine of the alloy channels weren't compared, SiGe among them. The channel's gap, which the barrier for electrons subtracts, is unchecked, as are the density, the permittivity and the bonds.", "properties": {}}, "known_limit": "Where our DFT code holds a lanthanide's 4f shell in the core, it uses pslibrary's PAW files with an added f projector. That projector was set by agreement with VASP, so a repeat in VASP isn't wholly independent.", "caveats": ["The potential feels no long-range field, and it sets where the ions near the interface end up, and so the interface's dipole. Melting eight pairs again in r²SCAN moved their mean barriers by up to 0.7 eV, and the standard errors leave that out.", "A stack has a gap if r²SCAN gives it over 0.3 eV at its one k-point. The others are averaged in, and the mean is unsound if they are the majority.", "The learned potential treated Nd as La. DFT has Nd with its 4f shell in the core, so the edges leave out any 4f levels.", "By our own rule, a cell is partly crystallised if its cations' strongest Bragg peak is over half a perfect crystal's. Glassy ones have 0.15 to 0.4 of it, and some lie between.", "The hybrid's gaps of these glasses can miss those of real films by about 2 eV either way. Silica's is 9.9 eV against a measured 8.9 (Afanas'ev and Stesmans, 2000)."], "this_stack": {"electron_barrier_ev": 1.304, "hole_barrier_ev": 1.992, "r2scan_gap_at_one_k_point_ev": 1.776}, "mean_of_all_stacks": {"electron_barrier_ev": 1.099, "hole_barrier_ev": 2.197, "percent_with_a_gap": 100.0}, "partly_crystallised": false, "strongest_bragg_peak_of_the_cations": 0.283, "mean_atom_of_the_channel_faces": {"bonds_to_insulator_anions": 2.0, "bonds_to_insulator_cations": 0.062, "bonds_along_the_face": 0.0, "share_with_under_four_bonds": 0.062}, "largest_force_left_ev_angstrom": 0.1, "quench_ps": 13.8, "structure_from_learned_potential": {"lattice_angstrom": [[11.355, 0.0, 0.0], [0.0, 11.355, 0.0], [0.0, 0.0, 32.155]], "sites_fractional": [["Ga", 0.0269, 0.0163, 0.4451], ["In", 0.253, 0.2554, 0.4476], ["Ga", 0.9804, 0.4625, 0.4274], ["In", 0.2559, 0.7583, 0.4429], ["Ga", 0.4592, 0.9777, 0.4343], ["In", 0.7658, 0.2487, 0.4579], ["Ga", 0.504, 0.5058, 0.4446], ["In", 0.7173, 0.7233, 0.4398], ["P", 0.1269, 0.3662, 0.3929], ["P", 0.3724, 0.1298, 0.3947], ["P", 0.113, 0.8718, 0.3978], ["P", 0.3913, 0.6296, 0.3983], ["P", 0.617, 0.3619, 0.406], ["P", 0.8831, 0.1217, 0.4028], ["P", 0.6046, 0.867, 0.3967], ["P", 0.8814, 0.6218, 0.3979], ["Ga", 0.9961, 0.2423, 0.3535], ["In", 0.2442, 0.9963, 0.3522], ["Ga", 0.9995, 0.7498, 0.3531], ["In", 0.2563, 0.5065, 0.353], ["Ga", 0.5005, 0.2477, 0.3548], ["In", 0.7491, 0.9993, 0.3558], ["Ga", 0.4973, 0.7466, 0.3513], ["In", 0.7418, 0.4902, 0.3547], ["P", 0.1144, 0.125, 0.309], ["P", 0.3856, 0.375, 0.309], ["P", 0.1144, 0.625, 0.309], ["P", 0.3856, 0.875, 0.309], ["P", 0.6144, 0.125, 0.309], ["P", 0.8856, 0.375, 0.309], ["P", 0.6144, 0.625, 0.309], ["P", 0.8856, 0.875, 0.309], ["Ga", 0.0, 0.0, 0.2648], ["In", 0.25, 0.25, 0.2648], ["Ga", 0.0, 0.5, 0.2648], ["In", 0.25, 0.75, 0.2648], ["Ga", 0.5, 0.0, 0.2648], ["In", 0.75, 0.25, 0.2648], ["Ga", 0.5, 0.5, 0.2648], ["In", 0.75, 0.75, 0.2648], ["P", 0.1144, 0.375, 0.2207], ["P", 0.3856, 0.125, 0.2207], ["P", 0.1144, 0.875, 0.2207], ["P", 0.3856, 0.625, 0.2207], ["P", 0.6144, 0.375, 0.2207], ["P", 0.8856, 0.125, 0.2207], ["P", 0.6144, 0.875, 0.2207], ["P", 0.8856, 0.625, 0.2207], ["Ga", 0.0, 0.25, 0.1766], ["In", 0.25, 0.0, 0.1766], ["Ga", 0.0, 0.75, 0.1766], ["In", 0.25, 0.5, 0.1766], ["Ga", 0.5, 0.25, 0.1766], ["In", 0.75, 0.0, 0.1766], ["Ga", 0.5, 0.75, 0.1766], ["In", 0.75, 0.5, 0.1766], ["P", 0.1144, 0.125, 0.1324], ["P", 0.3856, 0.375, 0.1324], ["P", 0.1144, 0.625, 0.1324], ["P", 0.3856, 0.875, 0.1324], ["P", 0.6144, 0.125, 0.1324], ["P", 0.8856, 0.375, 0.1324], ["P", 0.6144, 0.625, 0.1324], ["P", 0.8856, 0.875, 0.1324], ["Ga", 0.9975, 0.0061, 0.0871], ["In", 0.2523, 0.2473, 0.0877], ["Ga", 0.9946, 0.5056, 0.0892], ["In", 0.2465, 0.753, 0.0886], ["Ga", 0.5049, 0.9953, 0.0907], ["In", 0.7481, 0.2564, 0.0859], ["Ga", 0.5034, 0.4946, 0.0867], ["In", 0.7538, 0.7485, 0.0883], ["P", 0.1068, 0.378, 0.048], ["P", 0.3985, 0.1205, 0.0478], ["P", 0.1178, 0.8856, 0.042], ["P", 0.3796, 0.6183, 0.046], ["P", 0.6227, 0.3852, 0.0361], ["P", 0.8857, 0.1325, 0.0408], ["P", 0.6208, 0.8762, 0.0455], ["P", 0.8917, 0.6354, 0.0412], ["Ga", 0.9871, 0.2799, 0.9992], ["In", 0.2844, 0.9827, 0.0031], ["Ga", 0.0227, 0.7525, 0.9968], ["In", 0.2217, 0.5161, 0.0049], ["Ga", 0.5228, 0.2254, 0.0001], ["In", 0.7359, 0.0164, 0.9998], ["Ga", 0.4941, 0.7503, 0.0077], ["In", 0.7522, 0.5383, 0.9898], ["O", 0.5121, 0.139, 0.7546], ["Ti", 0.5013, 0.5172, 0.6842], ["O", 0.9943, 0.0355, 0.7625], ["O", 0.8903, 0.4622, 0.7076], ["O", 0.6355, 0.5662, 0.8923], ["O", 0.9249, 0.1814, 0.9073], ["O", 0.2464, 0.614, 0.8802], ["O", 0.2626, 0.0416, 0.9425], ["Ti", 0.9382, 0.3303, 0.6788], ["O", 0.5062, 0.3582, 0.8846], ["O", 0.9268, 0.8303, 0.6259], ["Ti", 0.4354, 0.2694, 0.6679], ["O", 0.1514, 0.5919, 0.7002], ["O", 0.9008, 0.9491, 0.8733], ["O", 0.039, 0.281, 0.7174], ["Ti", 0.2543, 0.272, 0.9453], ["O", 0.5817, 0.3464, 0.6814], ["Ti", 0.3645, 0.2064, 0.7722], ["O", 0.4377, 0.7704, 0.7671], ["O", 0.0937, 0.0365, 0.8412], ["O", 0.1148, 0.6349, 0.9758], ["O", 0.6532, 0.2173, 0.5217], ["O", 0.5662, 0.0606, 0.4663], ["O", 0.0638, 0.0604, 0.6364], ["O", 0.7509, 0.3171, 0.8813], ["Nd", 0.7243, 0.1245, 0.7497], ["O", 0.9844, 0.6, 0.7971], ["O", 0.6455, 0.114, 0.5956], ["O", 0.8294, 0.4347, 0.6259], ["Ti", 0.2507, 0.4995, 0.5069], ["O", 0.4711, 0.7393, 0.8996], ["Nd", 0.347, 0.7286, 0.8312], ["O", 0.6884, 0.4576, 0.5435], ["O", 0.8819, 0.3792, 0.9679], ["O", 0.4559, 0.6686, 0.6823], ["O", 0.7937, 0.9616, 0.5578], ["O", 0.8615, 0.6078, 0.5585], ["Ti", 0.4655, 0.0261, 0.7138], ["O", 0.8478, 0.7585, 0.7205], ["O", 0.267, 0.5808, 0.7793], ["O", 0.6807, 0.854, 0.9017], ["O", 0.832, 0.9965, 0.7025], ["O", 0.1099, 0.1461, 0.4686], ["O", 0.4035, 0.8567, 0.979], ["O", 0.4644, 0.3121, 0.8069], ["O", 0.6185, 0.6936, 0.5634], ["O", 0.978, 0.357, 0.5528], ["O", 0.1001, 0.1652, 0.5513], ["O", 0.1041, 0.2159, 0.9649], ["Ti", 0.5077, 0.1444, 0.5076], ["Nd", 0.4397, 0.951, 0.9137], ["O", 0.4508, 0.538, 0.8312], ["O", 0.0004, 0.8176, 0.943], ["Nd", 0.2568, 0.758, 0.7271], ["O", 0.0463, 0.3076, 0.6343], ["O", 0.3333, 0.1979, 0.7033], ["Nd", 0.1387, 0.0981, 0.7094], ["O", 0.5239, 0.9156, 0.6234], ["Ti", 0.4872, 0.0715, 0.6044], ["Ti", 0.0228, 0.27, 0.5076], ["Ti", 0.8872, 0.3364, 0.9092], ["O", 0.7115, 0.3446, 0.7643], ["O", 0.151, 0.3685, 0.493], ["Nd", 0.0633, 0.607, 0.9032], ["Ti", 0.0743, 0.891, 0.63], ["Ti", 0.8726, 0.6968, 0.8129], ["Nd", 0.0579, 0.0331, 0.9191], ["O", 0.0419, 0.9268, 0.4924], ["O", 0.3834, 0.4516, 0.4776], ["O", 0.3967, 0.7275, 0.605], ["O", 0.3215, 0.1485, 0.8229], ["Nd", 0.0966, 0.4773, 0.7532], ["Ti", 0.5553, 0.6914, 0.6154], ["Ti", 0.3567, 0.8693, 0.633], ["Ti", 0.7225, 0.3998, 0.7139], ["O", 0.7924, 0.7321, 0.4969], ["O", 0.7987, 0.2572, 0.6907], ["Nd", 0.8607, 0.6418, 0.6638], ["O", 0.6144, 0.124, 0.9683], ["O", 0.462, 0.0432, 0.5477], ["Ti", 0.234, 0.9927, 0.8147], ["Nd", 0.6476, 0.4452, 0.8338], ["O", 0.0672, 0.8916, 0.6999], ["Nd", 0.4082, 0.5195, 0.9084], ["O", 0.6834, 0.75, 0.6464], ["O", 0.6746, 0.5523, 0.7014], ["O", 0.4873, 0.4995, 0.7439], ["O", 0.0318, 0.5679, 0.6162], ["O", 0.5192, 0.1084, 0.6684], ["O", 0.3426, 0.9086, 0.4677], ["Nd", 0.7368, 0.0965, 0.8901], ["Ti", 0.3833, 0.468, 0.7845], ["O", 0.5751, 0.6461, 0.972], ["Ti", 0.9297, 0.8965, 0.7304], ["O", 0.8758, 0.1667, 0.507], ["O", 0.8628, 0.1716, 0.5947], ["O", 0.3935, 0.2765, 0.9712], ["Nd", 0.2284, 0.0107, 0.5269], ["O", 0.2874, 0.0497, 0.7584], ["O", 0.6187, 0.5924, 0.4729], ["O", 0.7264, 0.6399, 0.8009], ["O", 0.1951, 0.6374, 0.4859], ["O", 0.56, 0.5325, 0.6252], ["O", 0.8069, 0.0908, 0.8159], ["Ti", 0.7059, 0.6077, 0.5279], ["Nd", 0.9353, 0.8146, 0.5399], ["Ti", 0.9325, 0.4844, 0.585], ["O", 0.8949, 0.8552, 0.7918], ["O", 0.8307, 0.9741, 0.9474], ["O", 0.3181, 0.0015, 0.6065], ["O", 0.291, 0.2555, 0.892], ["O", 0.3581, 0.1896, 0.4958], ["O", 0.2011, 0.8491, 0.7918], ["Nd", 0.649, 0.3485, 0.5988], ["O", 0.3558, 0.9195, 0.6894], ["Nd", 0.6122, 0.731, 0.7413], ["O", 0.9814, 0.4339, 0.8832], ["Ti", 0.6237, 0.7017, 0.9179], ["O", 0.4436, 0.2401, 0.6118], ["Nd", 0.2388, 0.5755, 0.6288], ["Ti", 0.7753, 0.1141, 0.5504], ["Ti", 0.8464, 0.8249, 0.9152], ["O", 0.7905, 0.6904, 0.9449], ["O", 0.2353, 0.4353, 0.9464], ["O", 0.3234, 0.9278, 0.8558], ["Ti", 0.0228, 0.1837, 0.6003], ["Ti", 0.9401, 0.9984, 0.8177], ["O", 0.2598, 0.5106, 0.5611], ["O", 0.3713, 0.4268, 0.6669], ["O", 0.1071, 0.8933, 0.5754], ["O", 0.9187, 0.3646, 0.4668], ["Nd", 0.7341, 0.9489, 0.6384], ["O", 0.2735, 0.3454, 0.7672], ["O", 0.206, 0.7928, 0.6438], ["O", 0.5982, 0.9441, 0.7222], ["O", 0.5261, 0.1113, 0.8749], ["Ti", 0.4319, 0.235, 0.8609], ["O", 0.8972, 0.7176, 0.8694]]}, "structure_after_r2scan": {"lattice_angstrom": [[11.355, 0.0, 0.0], [0.0, 11.355, 0.0], [0.0, 0.0, 32.155]], "sites_fractional": [["Ga", 0.0265, 0.0148, 0.4459], ["In", 0.2505, 0.2532, 0.45], ["Ga", 0.9838, 0.4658, 0.4272], ["In", 0.262, 0.7622, 0.4451], ["Ga", 0.4623, 0.9872, 0.4395], ["In", 0.7719, 0.2472, 0.4522], ["Ga", 0.5045, 0.5036, 0.4464], ["In", 0.718, 0.7184, 0.4415], ["P", 0.1293, 0.3657, 0.3934], ["P", 0.3739, 0.1315, 0.3966], ["P", 0.1151, 0.8701, 0.399], ["P", 0.3941, 0.6309, 0.3998], ["P", 0.6164, 0.3614, 0.4057], ["P", 0.8877, 0.1191, 0.401], ["P", 0.6042, 0.8692, 0.4003], ["P", 0.8825, 0.6243, 0.398], ["Ga", 0.9988, 0.2443, 0.3533], ["In", 0.2458, 0.9975, 0.3536], ["Ga", 0.0012, 0.751, 0.3532], ["In", 0.2577, 0.5078, 0.3538], ["Ga", 0.5, 0.2472, 0.355], ["In", 0.7476, 0.9975, 0.3562], ["Ga", 0.4994, 0.7493, 0.3526], ["In", 0.7425, 0.4908, 0.3552], ["P", 0.1144, 0.125, 0.309], ["P", 0.3856, 0.375, 0.309], ["P", 0.1144, 0.625, 0.309], ["P", 0.3856, 0.875, 0.309], ["P", 0.6144, 0.125, 0.309], ["P", 0.8856, 0.375, 0.309], ["P", 0.6144, 0.625, 0.309], ["P", 0.8856, 0.875, 0.309], ["Ga", 0.0, 0.0, 0.2648], ["In", 0.25, 0.25, 0.2648], ["Ga", 0.0, 0.5, 0.2648], ["In", 0.25, 0.75, 0.2648], ["Ga", 0.5, 0.0, 0.2648], ["In", 0.75, 0.25, 0.2648], ["Ga", 0.5, 0.5, 0.2648], ["In", 0.75, 0.75, 0.2648], ["P", 0.1144, 0.375, 0.2207], ["P", 0.3856, 0.125, 0.2207], ["P", 0.1144, 0.875, 0.2207], ["P", 0.3856, 0.625, 0.2207], ["P", 0.6144, 0.375, 0.2207], ["P", 0.8856, 0.125, 0.2207], ["P", 0.6144, 0.875, 0.2207], ["P", 0.8856, 0.625, 0.2207], ["Ga", 0.0, 0.25, 0.1766], ["In", 0.25, 0.0, 0.1766], ["Ga", 0.0, 0.75, 0.1766], ["In", 0.25, 0.5, 0.1766], ["Ga", 0.5, 0.25, 0.1766], ["In", 0.75, 0.0, 0.1766], ["Ga", 0.5, 0.75, 0.1766], ["In", 0.75, 0.5, 0.1766], ["P", 0.1144, 0.125, 0.1324], ["P", 0.3856, 0.375, 0.1324], ["P", 0.1144, 0.625, 0.1324], ["P", 0.3856, 0.875, 0.1324], ["P", 0.6144, 0.125, 0.1324], ["P", 0.8856, 0.375, 0.1324], ["P", 0.6144, 0.625, 0.1324], ["P", 0.8856, 0.875, 0.1324], ["Ga", 0.9955, 0.007, 0.0868], ["In", 0.2514, 0.2484, 0.087], ["Ga", 0.9948, 0.5056, 0.0884], ["In", 0.2436, 0.7558, 0.0884], ["Ga", 0.5038, 0.9948, 0.0896], ["In", 0.7444, 0.2599, 0.0848], ["Ga", 0.5011, 0.4966, 0.0858], ["In", 0.7518, 0.7497, 0.0873], ["P", 0.1057, 0.3789, 0.0459], ["P", 0.3954, 0.1187, 0.0468], ["P", 0.1132, 0.8855, 0.0415], ["P", 0.3752, 0.622, 0.0458], ["P", 0.617, 0.3877, 0.0338], ["P", 0.8834, 0.1345, 0.0406], ["P", 0.6169, 0.8742, 0.0432], ["P", 0.8906, 0.6351, 0.0405], ["Ga", 0.9819, 0.2814, 0.9973], ["In", 0.2752, 0.9861, 0.0005], ["Ga", 0.0181, 0.7538, 0.9949], ["In", 0.219, 0.5216, 0.0029], ["Ga", 0.5175, 0.2225, 0.9978], ["In", 0.7332, 0.0186, 0.9987], ["Ga", 0.4831, 0.7533, 0.0044], ["In", 0.759, 0.5331, 0.9876], ["O", 0.4946, 0.1258, 0.7545], ["Ti", 0.4896, 0.5229, 0.6826], ["O", 0.9761, 0.0472, 0.7633], ["O", 0.8807, 0.4774, 0.7081], ["O", 0.6208, 0.5756, 0.8878], ["O", 0.911, 0.1867, 0.9049], ["O", 0.2319, 0.6302, 0.8761], ["O", 0.2396, 0.0222, 0.9391], ["Ti", 0.9258, 0.3459, 0.6792], ["O", 0.4851, 0.3686, 0.8836], ["O", 0.9175, 0.8376, 0.6275], ["Ti", 0.4182, 0.2766, 0.6685], ["O", 0.1395, 0.6002, 0.6982], ["O", 0.882, 0.9496, 0.8721], ["O", 0.0274, 0.2984, 0.7189], ["Ti", 0.246, 0.2795, 0.9431], ["O", 0.5691, 0.3508, 0.6822], ["Ti", 0.3479, 0.21, 0.7715], ["O", 0.4283, 0.7877, 0.7631], ["O", 0.0748, 0.0368, 0.8419], ["O", 0.1079, 0.6353, 0.9727], ["O", 0.6268, 0.2328, 0.5373], ["O", 0.5657, 0.0815, 0.4701], ["O", 0.0555, 0.0663, 0.6382], ["O", 0.7357, 0.3232, 0.8791], ["Nd", 0.712, 0.1355, 0.7495], ["O", 0.9701, 0.6037, 0.7938], ["O", 0.6437, 0.1147, 0.6059], ["O", 0.8176, 0.4365, 0.6292], ["Ti", 0.2522, 0.4978, 0.5085], ["O", 0.4611, 0.7525, 0.8918], ["Nd", 0.3368, 0.74, 0.8266], ["O", 0.7334, 0.4629, 0.5508], ["O", 0.8711, 0.3784, 0.9667], ["O", 0.4539, 0.6761, 0.6799], ["O", 0.7843, 0.9722, 0.5619], ["O", 0.8455, 0.6438, 0.5682], ["Ti", 0.4659, 0.0124, 0.7134], ["O", 0.8247, 0.7793, 0.7142], ["O", 0.257, 0.5931, 0.7757], ["O", 0.6701, 0.8652, 0.9042], ["O", 0.8263, 0.018, 0.7021], ["O", 0.1059, 0.1444, 0.4699], ["O", 0.3983, 0.8649, 0.9769], ["O", 0.4554, 0.3156, 0.8056], ["O", 0.5954, 0.6845, 0.5595], ["O", 0.9721, 0.3769, 0.5504], ["O", 0.0849, 0.1731, 0.5518], ["O", 0.0961, 0.2189, 0.9618], ["Ti", 0.4976, 0.1551, 0.5132], ["Nd", 0.4202, 0.9519, 0.9101], ["O", 0.4358, 0.5472, 0.8291], ["O", 0.9896, 0.8156, 0.9411], ["Nd", 0.2423, 0.7679, 0.7256], ["O", 0.0378, 0.3102, 0.636], ["O", 0.3091, 0.2176, 0.7033], ["Nd", 0.116, 0.1148, 0.7098], ["O", 0.5129, 0.9182, 0.6279], ["Ti", 0.4834, 0.076, 0.6079], ["Ti", 0.0156, 0.281, 0.5089], ["Ti", 0.8733, 0.3408, 0.907], ["O", 0.695, 0.3497, 0.7653], ["O", 0.1475, 0.3698, 0.4936], ["Nd", 0.0534, 0.6189, 0.9015], ["Ti", 0.0655, 0.8967, 0.6316], ["Ti", 0.8599, 0.6992, 0.8115], ["Nd", 0.0414, 0.0356, 0.9173], ["O", 0.0361, 0.929, 0.4942], ["O", 0.3864, 0.4446, 0.4796], ["O", 0.3827, 0.7291, 0.6048], ["O", 0.3152, 0.1487, 0.8223], ["Nd", 0.0881, 0.4863, 0.7513], ["Ti", 0.5419, 0.6883, 0.6134], ["Ti", 0.3487, 0.8722, 0.6325], ["Ti", 0.7092, 0.4082, 0.7149], ["O", 0.7937, 0.7309, 0.4988], ["O", 0.7888, 0.2689, 0.6931], ["Nd", 0.8476, 0.6467, 0.6607], ["O", 0.6165, 0.1283, 0.9662], ["O", 0.4741, 0.0432, 0.5509], ["Ti", 0.214, 0.9982, 0.8135], ["Nd", 0.6246, 0.4447, 0.833], ["O", 0.0569, 0.9025, 0.7011], ["Nd", 0.3971, 0.5426, 0.9039], ["O", 0.6757, 0.7463, 0.64], ["O", 0.6653, 0.56, 0.6999], ["O", 0.4764, 0.5088, 0.7426], ["O", 0.0123, 0.565, 0.6148], ["O", 0.4974, 0.1143, 0.6711], ["O", 0.3406, 0.9165, 0.4704], ["Nd", 0.725, 0.0977, 0.8907], ["Ti", 0.3691, 0.4772, 0.7827], ["O", 0.5393, 0.6482, 0.9644], ["Ti", 0.9157, 0.9074, 0.7291], ["O", 0.8496, 0.179, 0.5079], ["O", 0.8534, 0.192, 0.5947], ["O", 0.3806, 0.2556, 0.9698], ["Nd", 0.2103, 0.0179, 0.5266], ["O", 0.2507, 0.0681, 0.759], ["O", 0.6246, 0.584, 0.4745], ["O", 0.7134, 0.6454, 0.7977], ["O", 0.2027, 0.6353, 0.4862], ["O", 0.5511, 0.5298, 0.6238], ["O", 0.784, 0.0922, 0.8151], ["Ti", 0.7086, 0.6124, 0.5307], ["Nd", 0.9196, 0.8324, 0.5446], ["Ti", 0.8997, 0.4923, 0.5829], ["O", 0.8839, 0.8578, 0.7897], ["O", 0.8312, 0.9806, 0.9464], ["O", 0.3107, 0.0016, 0.6044], ["O", 0.2764, 0.249, 0.8904], ["O", 0.3414, 0.1836, 0.5016], ["O", 0.1868, 0.8547, 0.7892], ["Nd", 0.6409, 0.3476, 0.6025], ["O", 0.3417, 0.9242, 0.6898], ["Nd", 0.6043, 0.7305, 0.7393], ["O", 0.9721, 0.4431, 0.8854], ["Ti", 0.6103, 0.7074, 0.9157], ["O", 0.4364, 0.243, 0.6125], ["Nd", 0.2159, 0.5829, 0.6289], ["Ti", 0.7601, 0.1256, 0.5543], ["Ti", 0.834, 0.83, 0.914], ["O", 0.7724, 0.6901, 0.9446], ["O", 0.2466, 0.4434, 0.9447], ["O", 0.3091, 0.9312, 0.8525], ["Ti", 0.0134, 0.1884, 0.6025], ["Ti", 0.921, 0.003, 0.8166], ["O", 0.2575, 0.5098, 0.5623], ["O", 0.3582, 0.4376, 0.6648], ["O", 0.0947, 0.9022, 0.5764], ["O", 0.9184, 0.3647, 0.4643], ["Nd", 0.7227, 0.9442, 0.6437], ["O", 0.2581, 0.3545, 0.7695], ["O", 0.194, 0.7949, 0.6446], ["O", 0.6059, 0.9393, 0.7162], ["O", 0.5156, 0.1165, 0.877], ["Ti", 0.4205, 0.2386, 0.8607], ["O", 0.8859, 0.7189, 0.8684]]}, "definitions": "The barrier for holes is the channel's valence edge less the insulator's, and that for electrons is the insulator's conduction edge less the channel's. By our own rule, the glass's valence edge passes over one filled level for every 20 anions, which in oxides usually puts it 0.2 to 0.7 eV under the highest, and with nitrogen can put it further. Its conduction edge passes over up to as many empty levels that are spread over fewer than ten atoms.", "run_times": ["r²SCAN and HSE06 on the channel's crystal in our DFT code (8 atoms): 85 s on 16 vCPUs (Intel Xeon).", "melt, quench and vibrations of the glass with PET-MAD, 6 runs (98 atoms): 1,600 to 2,170 s each on 4 vCPUs (AMD EPYC).", "r²SCAN relaxation of the glass in our DFT code, 6 runs (98 atoms): 562 to 1,121 s each on 16 vCPUs (Intel Xeon).", "levels of the glass in our DFT code, once with HSE06 and twice with dielectric-dependent PBE0, 6 runs (98 atoms): 408 to 662 s each on 16 vCPUs (Intel Xeon).", "melt and quench of the insulator on the channel with PET-MAD, 10 runs (226 atoms): 522 to 1,366 s each on 16 vCPUs (AMD EPYC, Intel Xeon).", "r²SCAN relaxation of the stack in our DFT code, 10 runs (226 atoms): 330 to 969 s each on 16 vCPUs (AMD EPYC, Intel Xeon)."]}